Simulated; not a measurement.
{"formula": "Pb4FeSb6S14", "space_group": "Pbam", "property": "relaxed structure and ground state", "method": {"name": "LDA", "program": "dft", "in_general": "The crystal is relaxed with density functional theory in a plane-wave PAW code, using LDA, the local density approximation, with spin. DFT starts from a learned potential's guess (PET-MAD or PET-OMat) where that lies near the starting structure, and from the starting structure too where the guess goes far. A few collinear magnetic orders are tried wherever a moment survives, and the relaxation keeps the starting symmetry unless such an order lowers it. All this is at 0 K, for perfectly ordered crystals, without zero-point energy, spin–orbit coupling, a Hubbard U or long-range dispersion forces.", "caveats": ["Spin–orbit coupling, which is left out, may narrow or close this gap. In our tests on 186 insulators with lead, pooled over methods from PBE and r²SCAN to hybrids and G₀W₀, it took 0.3 eV off the gap in the median, and up to 1.4.", "Its PAW files were made for PBE, and in tests two programs' LDA formation energies typically differed by 0.01 eV per atom, and by 0.02 in oxides."]}, "structure": {"cell": {"a": 15.298, "b": 18.737, "c": 3.814}, "sites": [["Pb", "4g", 0.0769, 0.2591, 0], ["Pb", "4g", 0.172, 0.8631, 0], ["Fe", "2a", 0, 0, 0], ["Sb", "4h", 0.1063, 0.452, 0.5], ["Sb", "4h", 0.1319, 0.6588, 0.5], ["Sb", "4h", 0.1826, 0.0725, 0.5], ["S", "4g", 0.0004, 0.6014, 0], ["S", "4g", 0.0728, 0.1007, 0], ["S", "4g", 0.2226, 0.4956, 0], ["S", "4g", 0.227, 0.706, 0], ["S", "4h", 0.0529, 0.7736, 0.5], ["S", "4h", 0.0813, 0.9672, 0.5], ["S", "4h", 0.1892, 0.3396, 0.5]], "relaxed_in": "LDA", "starting_structure": "a measured one from the Crystallography Open Database", "before_relaxation": {"space_group": "P2_1/c", "cell": {"a": 4.024, "b": 19.074, "c": 15.737, "beta": 91.89}, "sites": [["Pb", "4e", 0.0362, 0.1406, 0.1823], ["Pb", "4e", 0.0585, 0.2398, 0.4253], ["Fe", "2a", 0, 0, 0], ["Sb", "4e", 0.3814, 0.6591, 0.87], ["Sb", "4e", 0.3819, 0.5488, 0.1042], ["Sb", "4e", 0.4109, 0.0633, 0.8198], ["S", "4e", 0.0126, 0.6063, 0.5812], ["S", "4e", 0.031, 0.0038, 0.2859], ["S", "4e", 0.0452, 0.1021, 0.503], ["S", "4e", 0.077, 0.2036, 0.7243], ["S", "4e", 0.4301, 0.7309, 0.4479], ["S", "4e", 0.4492, 0.6591, 0.1826], ["S", "4e", 0.4767, 0.5437, 0.4042]]}}, "values": {"volume_Å3_per_atom": 21.86, "density_g_per_cm3": 6.27, "formation_energy_eV_per_atom": -0.386, "band_gap_eV": 0.3, "least_direct_gap_eV": 0.3, "magnetic_order": "none"}, "measured": ["The calculation began from the structure of COD 9012800 (Léone et al., Solid State Sciences, 2003, doi:10.1016/S1293-2558(03)00090-6)."], "notes_on_the_results": {"notes": ["Relaxed Pb₄FeSb₆S₁₄: space group Pbam, 50 atoms in the primitive cell, 21.86 Å³ per atom, 6.27 g/cm³", "The crystal began in space group P2_1/c with 50 atoms in the primitive cell, and ended within 0.03 Å of this higher symmetry.", "Neighbours: Pb1 has 7 S at 2.82 to 3.16 Å. Pb2 has 8 S at 2.89 to 3.13 Å. Fe has 6 S (2 at 2.19 and 4 at 2.36 Å) [FeS₆ octahedron, angles 72 to 108°]. Sb1 and Sb3 have 5 S at 2.46 to 2.80 Å. Sb2 has 5 S (1 at 2.47, 2 at 2.56 and 2 at 2.97 Å). S1 has 4 Sb (2 at 2.70 and 2 at 2.97 Å) and 1 Pb at 2.87 Å. S2 has 1 Fe at 2.19 Å, 2 Sb at 2.60 Å and 1 Pb at 2.97 Å. S3 has 4 Sb (2 at 2.73 and 2 at 2.80 Å) and 1 Pb at 2.96 Å. S4 has 2 Sb at 2.56 Å (96° apart) and 2 Pb at 3.06 and 3.16 Å. S5 and S7 have 1 Sb at 2.46 to 2.47 Å and 4 Pb at 2.82 to 3.13 Å. S6 has 2 Fe at 2.36 Å, 1 Sb at 2.51 Å, 1 S at 2.78 Å and 2 Pb at 3.06 Å. The shortest Sb–Sb distance is 3.27 Å, Fe–Sb 3.64 Å, Pb–Fe 3.67 Å, Pb–Pb 3.81 Å and Fe–Fe 3.81 Å.", "DFT ends in this structure both from the starting structure and from a learned potential's guess.", "Formation energy: −0.386 eV per atom, from fcc Pb (space group Fm-3m), hcp Fe (space group P6_3/mmc; LDA puts this form 160 meV per atom lower than bcc Fe), rhombohedral Sb (space group R-3m) and orthorhombic S₈ (space group Fddd).", "Magnetism: no moments. No lower state came from starting with parallel or opposed spins.", "Band gap (LDA): 0.30 eV, direct, at a point near k = (0.28, 0, 0). Spin–orbit coupling, which is left out, may narrow or close this gap. In our tests on 186 insulators with lead, pooled over methods from PBE and r²SCAN to hybrids and G₀W₀, it took 0.3 eV off the gap in the median, and up to 1.4. Here k is in the reciprocal axes of the conventional cell."]}, "run_times": {"this_calculation": ["The learned potential PET-OMat, first guess at the structure, which DFT may not use (50 atoms): 16 s on 4 vCPUs (AMD EPYC).", "LDA single point, 14 runs: from 11 s (50 atoms, 10 k-points, spin-polarised, light settings) to 1.9 min (100 atoms, 16 k-points, spin-polarised, light settings) on 16 vCPUs, summing to 7.5 min.", "LDA single point, 2 runs (50 atoms, light settings): 1.9 min (12 k-points) and 1.9 min (10 k-points) on 4 vCPUs (Intel Xeon).", "LDA relaxation, 8 runs (50 atoms): from 21 s (10 k-points, 5 steps) to 3.2 min (40 k-points, spin-polarised, 12 steps) on 16 vCPUs, summing to 12 min.", "LDA single point with band energies, 3 runs (50 atoms, 20 k-points): from 50 s (bands at 28 k-points) to 2.1 min (bands at 92 k-points) on 16 vCPUs (Intel Xeon), summing to 3.9 min.", "Together these used 6.5 vCPU-hours."]}}